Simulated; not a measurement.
{"formula": "BiSBr", "space_group": "Pnma", "property": "an insulator's quasiparticle gap, with spin–orbit coupling", "method": {"name": "G₀W₀ with spin–orbit coupling, starting from the crystal as relaxed in r²SCAN+rVV10", "program": "dft", "run_in": "G₀W₀ with spin–orbit coupling", "as_run": ["G₀W₀ from r²SCAN, by the DFT code, on the structure that r²SCAN+rVV10 relaxed in the DFT code, with the screening's full dependence on frequency and without phonons. Each band edge is then moved as spin–orbit coupling moves it in r²SCAN."], "by_quantity": ["band gap, least direct gap: G₀W₀ from r²SCAN, plus r²SCAN's shift by spin–orbit coupling"], "in_general": "One step of many-body perturbation theory corrects the band edges, usually r²SCAN's. With elements beyond Ni, each then moves as spin–orbit coupling moves it in r²SCAN. Excitons and phonons are left out. On 23 heavy-atom crystals it missed measured gaps by 0.2 eV on average and 0.9 at worst, mostly too wide. Beyond those, CsF's was 0.8 too narrow. Copper's filled d levels make gaps about 1 eV too narrow, probably partly because our basis is incomplete. The DFT code calculates the quasiparticle levels, and r²SCAN's with and without the coupling. Our own scripts extrapolate the first in plane waves and k-points, interpolate them onto the crystal's denser bands, and add the coupling's effect.", "caveats": ["No parameter was fitted to measurement, but r²SCAN is G₀W₀'s usual start here because it came nearest to measured gaps in tests, which may have included this crystal."]}, "notes": ["G₀W₀ from r²SCAN, by the DFT code, on the structure that r²SCAN+rVV10 relaxed in the DFT code, with the screening's full dependence on frequency and without phonons. Each band edge is then moved as spin–orbit coupling moves it in r²SCAN."], "caution": "Some of these results are doubtful; see the notes after them.", "structure": {"cell": {"a": 8.23, "b": 4.06, "c": 9.821}, "sites": [["Bi", "4c", 0.1366, 0.25, 0.132], ["S", "4c", 0.3344, 0.25, 0.4483], ["Br", "4c", 0.0106, 0.25, 0.6742]], "relaxed_in": "r²SCAN+rVV10", "starting_structure": "a calculated one from the Materials Project"}, "values": {"band_gap_by_G₀W₀_plus_r²SCAN's_shift_by_spin–orbit_coupling_in_eV": 2.26, "least_direct_gap_by_G₀W₀_plus_r²SCAN's_shift_by_spin–orbit_coupling_in_eV": 2.3, "excess_of_the_least_direct_gap_over_the_band_gap_by_G₀W₀_plus_r²SCAN's_shift_by_spin–orbit_coupling_in_eV": 0.04}, "notes_on_the_results": {"notes": ["Band gap in G₀W₀, with spin–orbit coupling: 2.26 eV, indirect, from a point near k = (0, 0.18, 0) to Γ. At their nearest, the two edges' k-points lie 0.27 Å⁻¹ apart. The least direct gap is 2.30 eV, at Γ. Other k-points, in another valley or along a flat band, lie so near an edge in energy that whether the gap is direct is too close to tell. Taken at face value, the valence band is 0.04 eV lower at Γ than at a point near k = (0, 0.18, 0), and the conduction band is 0.03 eV higher at a point near k = (0.25, 0, 0.33) than at Γ. Here k is in the reciprocal axes of the conventional cell. Without the coupling the band gap is 2.88 eV. The steps and the error that follow are of that gap.", "In r²SCAN without rVV10, G₀W₀'s two edge states lie 2.30 eV apart. With bare exact exchange in place of r²SCAN's exchange and correlation they would lie 7.8 eV apart, so screening takes back 4.9 eV. The quasiparticles' weights Z are 0.76 at the top and 0.80 at the bottom.", "Convergence: 20 k-points, with the screening and the empty bands cut off at 100 eV, give an unconverged 2.77 eV. Extrapolating the mesh, from 8 and 20 points, changes that by −0.01 eV. Extrapolating the basis, by runs with harder PAW files and cutoffs of up to 260 eV on a coarser mesh, and by a remainder that is fitted to higher cutoffs in small cells, changes it by +0.12 eV. An edge lies between the mesh's points, where the correction is interpolated. The numerical error is about ±0.06 eV, mostly from the basis."], "on_the_method": {"caveats": ["An edge lies between the mesh's points, where the correction is interpolated. The numerical error is about ±0.06 eV, mostly from the basis."], "uncertainty_of_the_calculation": {"band gap": "0.06 eV"}}}, "run_times": {"this_calculation": ["G₀W₀@r²SCAN quasiparticle energies with their ground state, 4 runs (12 atoms): from 88 s (2 k-points, 801 bands, 100 eV screening cutoff) to 4.8 min (2 k-points, 1,671 bands, 165 eV screening cutoff) on 4 vCPUs, summing to 13 min.", "G₀W₀@r²SCAN quasiparticle energies with their ground state, 2 runs (12 atoms): 3.9 min (20 k-points, 801 bands, 100 eV screening cutoff) and 7.2 min (2 k-points, 3,216 bands, 260 eV screening cutoff) on 16 vCPUs (AMD EPYC).", "r²SCAN+rVV10 single point with band energies, 2 runs (12 atoms, 36 k-points): 15 s (bands at 8 k-points) and 15 s (bands at 3 k-points) on 4 vCPUs (Intel Xeon).", "r²SCAN single point, 2 runs (12 atoms): 8 s (36 k-points) and 16 s (126 k-points) on 4 vCPUs (Intel Xeon).", "r²SCAN single point with band energies (12 atoms, 36 k-points, bands at 69 k-points): 6 s on 16 vCPUs (AMD EPYC).", "r²SCAN single point with band energies, 3 runs (12 atoms, 36 k-points): from 10 s (bands at 3 k-points) to 23 s (bands at 34 k-points) on 4 vCPUs (Intel Xeon), summing to 44 s.", "r²SCAN+SOC single point with band energies (12 atoms, 36 k-points, with a search for the band edges over many further k-points): 3.6 min on 16 vCPUs (AMD EPYC).", "Together these used 5.0 vCPU-hours."]}}